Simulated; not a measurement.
{"formula": "Ba8RhP3I4", "space_group": "R-3m", "property": "Bader charges", "method": {"name": "r²SCAN+rVV10, with Bader's analysis of the density", "program": "our DFT code", "known_error": "In our tests on over 100 crystals, our DFT code's and VASP's mean charges of an element differed by 0.01 e in the median, and by about 0.3 e at most, in perchlorates, where our DFT code's match a calculation with all the electrons."}, "notes": ["Sites are numbered by element in the order of the structure's list, and are given only where an element's atoms differ by 0.05 e or more.", "A Bader charge is not an oxidation state: in a salt it's usually smaller, and in an alloy it also counts how the atoms share the space.", "Our own script averages the atoms' charges, and gives any maximum of the density on a bond between two like atoms of a non-metal or metalloid to those atoms.", "The values leave out spin–orbit coupling.", "The remaining notes are on the crystal's structure and ground state.", "In our tests on compounds of Rh, Ir, Pd, Pt or Au with oxygen or a halogen, the gap in r²SCAN+rVV10 was typically 30 to 50% narrower than HSE06's, which may itself be too wide."], "structure": {"cell": {"a": 9.351, "c": 24.793}, "sites": [["Ba", "6c", 0, 0, 0.2658], ["Ba", "18h", 0.1637, 0.8363, 0.0657], ["Rh", "3a", 0, 0, 0], ["P", "9e", 0.5, 0, 0], ["I", "3b", 0, 0, 0.5], ["I", "9d", 0.5, 0, 0.5]], "relaxed_in": "r²SCAN+rVV10", "starting_structure": "a calculated one from the Alexandria database"}, "values": {"mean_charges_e": {"Ba": 1.31, "Rh": -1.61, "P": -1.87, "I": -0.82}, "charges_of_unlike_sites_e": {"Ba1": 1.36, "Ba2": 1.3}, "mean_basin_volumes_Å3": {"Ba": 30.0, "Rh": 40.5, "P": 43.2, "I": 53.9}}, "ground_state": {"method": "r²SCAN+rVV10", "program": "our DFT code", "energy_above_hull_meV_per_atom": 0, "magnetic_order": "none"}, "run_times": {"this_property": ["Our DFT code, r²SCAN+rVV10 single point with Bader charges (16 atoms, 4×4×4 k-mesh): 52 s on 4 vCPUs (AMD EPYC)."]}}